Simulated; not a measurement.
{"formula": "La3BS6", "space_group": "Cmc2_1", "property": "refractive index and optical absorption", "method": {"name": "r²SCAN by independent particles, moved to HSE06's gap, without excitons, local fields, phonons or spin–orbit coupling", "program": "dft", "known_error": "In our tests on 54 crystals with direct gaps over 1.2 eV, it missed the refractive index measured below the gap by 3% on average, while Abbe numbers were about a quarter too high, and absorption near the edge was often only half the measured."}, "notes": ["r²SCAN misplaces the f levels of La, so the transitions from or to them are unreliable.", "The onsets share the error of HSE06's gap. In our tests on 150 semiconductors to which it gave 1 to 4 eV, HSE06 missed the measured gap by 0.3 eV on average, and was up to about 1 eV too narrow in ionic ones.", "Coordinates of k are in the reciprocal axes of the conventional cell.", "The remaining notes are on the crystal's structure and ground state.", "The gap in r²SCAN is typically 20 to 30% too narrow, by our tests."], "values": {"refractive_index_at_long_wavelengths": 2.41, "electronic_permittivity": 5.8, "refractive_index_at_589_nm": 2.55, "refractive_index_at_589_nm_by_polarisation": {"along a": 2.56, "along b": 2.5, "along c": 2.59}, "birefringence_at_long_wavelengths": 0.066, "birefringence_at_589_nm": 0.089, "abbe_number": 13, "onset_of_direct_absorption_at_1_per_μm_eV": 3.09, "onset_above_band_gap_eV": 0.37, "onset_of_direct_absorption_at_10_per_μm_eV": 3.66, "direct_absorption_at_589_nm_per_μm": 0, "efficiency_of_an_ideal_solar_cell_0.5_μm_thick_by_direct_absorption_percent": 4.3}, "structure": {"cell": {"a": 11.072, "b": 13.703, "c": 6.537}, "sites": [["La", "4a", 0, 0.108, 0], ["La", "8b", 0.1845, 0.3962, 0.0666], ["B", "4a", 0, 0.3071, 0.622], ["S", "4a", 0, 0.2939, 0.3214], ["S", "4a", 0, 0.4431, 0.7262], ["S", "8b", 0.1431, 0.2472, 0.744], ["S", "8b", 0.1597, 0.0192, 0.2869]], "relaxed_in": "r²SCAN", "starting_structure": "a calculated one from the Alexandria database"}, "ground_state": {"method": "r²SCAN", "program": "dft", "energy_above_hull_meV_per_atom": 78, "magnetic_order": "none"}, "notes_on_the_results": {"notes": ["Every transition is moved up by 0.52 eV, which makes the least direct gap 2.76 eV, as in HSE06. The band gap in HSE06 is 2.73 eV, and without phonons nothing is absorbed between the two.", "The transition across r²SCAN's least direct gap, at the zone-boundary point k = (0, 1, 0), is weak: its Kane energy 2|p|²/m is 0.14 eV, as a mean over polarisations (0.00 along a, 0.00 along b and 0.43 along c). The first transition at that point whose mean Kane energy is 1 eV or more lies 1.45 eV higher.", "Direct absorption that is under 1 per μm, but can still matter in a thick piece, begins at the least direct gap of 2.76 eV.", "Some polarisation reaches 1 per μm at 2.89 eV, and at 3.34 eV all of them do, a spread of 0.45 eV. By axis, it is first reached at 3.09 eV along a, 3.34 eV along b and 2.89 eV along c.", "Up to 10 eV, the mean ε₂, smoothed by 0.1 eV, has a peak of 9.1 at 6.8 eV.", "Sunlight (AM1.5G) offers 3.7 mA/cm² above the band gap of 2.73 eV, of which a film 500 nm thick on a mirror, with no reflection at its front, absorbs 1.9. With only the radiative loss of a perfect absorber with that gap, a film's efficiency would be 4.3%."]}, "run_times": {"this_property": ["HSE06 single point with band energies (20 atoms, 24 k-points, bands at 4 k-points): 34 s on 16 vCPUs (AMD EPYC).", "r²SCAN single point with independent-particle optics (20 atoms, 48 k-points, 12-point k-mesh for the optics, 235 bands, k·p interpolation between the k-points): 2.0 min on 4 vCPUs (AMD EPYC).", "r²SCAN single point with independent-particle optics (20 atoms, 48 k-points, 1 k-point for the optics, 107 empty bands): 49 s on 4 vCPUs (AMD EPYC).", "Together these used 21 vCPU-minutes."]}}